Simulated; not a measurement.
{"formula": "CaYMn2O6", "space_group": "Pmc2_1", "property": "orbital make-up of the electronic states", "method": {"name": "r²SCAN+U (U = 1.7 eV on Mn), with Löwdin's projections of the states", "program": "our DFT code", "known_error": "In our tests on eleven compounds of Cr to Ni, VASP's U, which acts on other orbitals than our DFT code's, gave the d states 1 to 9 points more of the valence edge, in one made the lowest empty state another band's, and moved the d states' centre up by up to 0.4 eV and the anion's p down by up to 0.6 in the five where those were compared, while another choice of orbitals often changes a share by 10 to 60% of itself."}, "notes": ["Our DFT code projects the states on free atoms' orbitals, made orthogonal by Löwdin's method, and our own script averages over energy, so counts and shares are approximate.", "A shell's centre is the mean energy of the middle 80% of its filled states, over all its element's atoms, and its marks are the means around their 10% and 90% points. Its count includes its share of the bonds, so a formally empty shell has one too.", "What a shell has below the lowest energy that is counted, as in the 2s bands of N, O and F, is left out, so its count can be short.", "Energies are from the Fermi level, and states are counted down to −12 eV. A shell may have gaps between its marks, so its centre is a mean and needn't be a level. Weight in a distant band can pull a mark far out, and the centre too.", "The U lowers the filled states of the shell that it acts on and raises the empty ones, so these figures depend on its size.", "Densities of states are of both spins, and are converged to about 5%, except beside narrow peaks and in dips. Those at the Fermi level are averaged over about 0.1 eV, so beside a steep edge they take in its tail.", "The rest of the states lies in shells that aren't named, such as most elements' outer s, or in no orbital, as between the atoms. Most metals' empty p shells aren't projected on, so their neighbours' counts and shares take in part of that weight.", "The empty d shell of Ca is projected on for the shares, and not for the counts.", "The d shells of Ca and Y are wide enough to take in part of the neighbours' states, so their weight in the filled states and at the Fermi level can be too high.", "The remaining notes are on the crystal's structure and ground state.", "r²SCAN+U can choose the wrong magnetic order, or give one to a crystal that really has none."], "caution": "The crystal's structure or ground state is in some doubt; see the notes after the results.", "structure": {"cell": {"a": 7.507, "b": 5.287, "c": 5.452}, "sites": [["Ca", "2a", 0, 0.2393, 0], ["Y", "2b", 0.5, 0.2626, 0.1098], ["Mn", "4c", 0.2469, 0.2469, 0.5511], ["O", "2a", 0, 0.3301, 0.5741], ["O", "2b", 0.5, 0.1592, 0.5253], ["O", "4c", 0.2154, 0.0517, 0.2497], ["O", "4c", 0.3035, 0.4579, 0.8424]], "relaxed_in": "r²SCAN+U (U = 1.7 eV on Mn)", "starting_structure": "a guess, made by putting other elements into another crystal's structure, and relaxing or resizing it with learned potentials"}, "values": {"filled_shells": {"Y 4d": {"electrons_per_atom": 1.1, "centre_eV": -4.35, "lower_mark_eV": -6.5, "upper_mark_eV": -2.4}, "Mn 3d": {"electrons_per_atom": 4.9, "centre_eV": -4.68, "lower_mark_eV": -6.6, "upper_mark_eV": -1.7}, "O 2p": {"electrons_per_atom": 5.1, "centre_eV": -3.81, "lower_mark_eV": -6.2, "upper_mark_eV": -2.0}}, "states_at_the_fermi_level_per_eV_per_atom": 0.15, "mean_states_per_eV_per_atom_in_ranges_from_the_fermi_level": {"−1.5 to 0 eV": 0.067, "−0.3 to 0 eV": 0.15, "0 to 0.3 eV": 0.13, "0 to 1.5 eV": 0.11}, "shares_at_the_fermi_level_percent": {"Mn 3d": 53, "O 2p": 38, "Y 4d": 1, "Ca 3d": 1, "the rest": 8}, "states_at_the_fermi_level_per_eV_per_atom_of_its_element": {"Ca 3d": 0.008, "Y 4d": 0.014, "Mn 3d": 0.39, "O 2p": 0.093}}, "ground_state": {"method": "r²SCAN+U", "program": "our DFT code", "energy_above_hull_meV_per_atom": 0, "magnetic_order": "ferromagnetic"}, "notes_on_the_results": {"notes": ["Within 1.5 eV of the Fermi level the density of states, per eV and atom and averaged over about 0.1 eV, is highest (0.15) at −0.10 eV. Unaveraged, it is under 0.002, as in a gap or a very light band, from about −1.53 to −0.93 eV.", "The remaining notes are on the crystal's structure and ground state.", "The electrons with a U may settle in several states, and this is the lowest that a search found in this cell.", "The crystal comes out as a metal with its U, which suits insulators: a U favours moments, and an order of charges or orbitals that would open a gap can be missed."]}, "run_times": {"this_property": ["Our DFT code, r²SCAN+U single point with density of states, 2 runs (20 atoms, 245 k-points, 1,404-point k-mesh for the density of states, spin-polarised): 2.1 to 2.7 min each on 16 vCPUs (AMD EPYC).", "Of these, the runs added for the analysis of the shells (methods run: r²SCAN+U) used 43 vCPU-minutes.", "Of these, the runs added for the analysis of the Fermi level (methods run: r²SCAN+U) used 34 vCPU-minutes.", "A calculation may also rest on runs that weren't added for it."]}}